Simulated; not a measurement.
{"material": "amorphous SiO₂/largely crystalline HfO₂ with an oxide layer of 50% La and 50% Lu", "family": "dipole layers between amorphous silica and largely crystalline hafnia", "design": {"dopant": "La", "codopant": "Lu", "share": 50}, "added_cations_1e14_per_cm2": {"La": 3.63, "Lu": 3.63}, "method": "Learned potentials made this structure. NEP89 quenched the two films, and PET-MAD relaxed them, and then, with every mass set to 25 u, melted the middle of the stack at 5000 K, held it at 3200 K for 4.5 ps, cooled it to 1400 K in 9 ps and then to 100 K, and relaxed it. r²SCAN at 500 eV (PAW, Γ point, dipole correction) then relaxed it for up to 12 steps, towards 0.12 eV/Å. Atoms tagged 0 stayed where the potentials put them, and those tagged 2 moved as one body. The undoped stacks' and crystalline oxides' values were calculated beforehand in the DFT code, with the same PAW files. A threshold shift is the vacuum step of a blank, which is the same stack with a layer of HfO₂, less this stack's.", "check_against_measurements": "This method missed its check: for six elements, differences between mean shifts were 0.32 V off, where 0.25 was allowed and predicting no change gives 0.44. That supports a large change's direction, and not its size. The other quantities are unchecked. No measured shift was compared for Lu.", "limits": "There is no silicon channel, gate metal or fixed charge, and the layer was put at the interface by hand. The potentials have no explicit long-range electrostatics. PET-MAD's energies favour large dipoles more than r²SCAN's do, so it probably exaggerates differences between layers. The slab's free faces can set its gap. The melt's height is fixed by an assumed volume for each oxide, which the added thickness mostly repeats.", "note": "This is one small glass. Its step scatters from glass to glass by 0.6 to 1.2 V, depending on the layer, so only the mean of many is a prediction. A state's shares are as the DFT code divides it among the atoms, and another division would give other shares.", "zero_of_the_shifts": "The blank only adds HfO₂ to HfO₂, which should shift nothing, yet its vacuum step lies 0.26 ± 0.05 V from that of the stack with no layer, for an unknown cause. So the zero of these shifts is unsure by about that much, and those from the blank were mostly more negative than the measured ones.", "threshold_shift_of_all_cells_V": {"mean": -0.413, "standard_error": 0.068, "cells": 128, "mean_from_the_stack_with_no_layer": -0.148}, "r2SCAN": {"vacuum_step_hafnia_less_silica_eV": -0.959, "slab_gap_eV": 4.095, "highest_filled_state_shares": {"Si": 0.0, "O": 0.95, "Hf": 0.04, "La": 0.0, "Lu": 0.0}, "lowest_empty_state_shares": {"Si": 0.0, "O": 0.44, "Hf": 0.5, "La": 0.04, "Lu": 0.01}, "threshold_shift_V": -0.819, "largest_force_left_eV_per_angstrom": 0.111, "dopants": {"La": {"effective_coordination_number": 5.85, "oxygen_bond_angstrom": 2.485, "share_of_its_oxygens_on_Si": 0.62, "share_of_its_oxygens_on_Hf": 0.42}, "Lu": {"effective_coordination_number": 4.78, "oxygen_bond_angstrom": 2.194, "share_of_its_oxygens_on_Si": 0.44, "share_of_its_oxygens_on_Hf": 0.61}}, "Si_O_Si_bridges": 38, "oxygens_on_one_Si": 20, "O_O_bonds": 0}, "structure_from_the_learned_potentials": {"cell_angstrom": [10.5, 10.5, 29.0], "elements": "Si O O Si O O O O O O O O O O Si O O O O Si O Si O Si O O O Si O O Si O Si Si O O O O O Si O O Si Si Si Si Si O O O O O O Si Si O O O Si Si Si Si O O O O O O Si Si O O O O O Hf O O Hf Hf O O O Hf Hf O Hf O Hf O O Hf O O O O O O O O O O Hf Hf O Hf O Hf Hf Hf O O Hf O O O O O O O O Hf O O O O O O Hf O O Hf O Hf Hf O Hf O Hf Hf Hf O O O La O Lu O Lu O O O O La O La La O O O O O Lu Lu", "tags": "01100000110010110111111101010010011001101110101111100110110000110000011012222112121222122211122222122121112111112111221112112121122211112221212211111111111111111111", "positions_angstrom": [[5.218, 5.362, 7.877], [1.955, 8.755, 12.199], [9.414, 6.043, 10.117], [4.324, 3.213, 5.988], [1.137, 1.319, 5.803], [6.629, 0.207, 6.006], [0.399, 10.289, 7.958], [4.559, 6.758, 7.318], [2.732, 3.624, 10.278], [2.9, 1.036, 13.764], [2.836, 3.386, 5.346], [2.194, 7.564, 6.534], [1.102, 8.545, 9.83], [7.838, 1.337, 8.123], [1.532, 2.956, 9.31], [2.077, 5.746, 11.914], [4.456, 1.588, 6.116], [9.017, 9.216, 9.627], [8.259, 6.53, 12.859], [8.136, 9.694, 15.504], [5.349, 5.7, 9.467], [4.598, 9.64, 9.267], [3.598, 10.035, 10.518], [6.447, 10.324, 12.951], [0.028, 6.51, 5.385], [8.676, 1.292, 10.537], [10.154, 7.907, 7.539], [2.547, 8.716, 10.702], [5.563, 3.87, 5.112], [4.366, 4.037, 7.41], [2.37, 4.178, 11.792], [4.326, 9.26, 6.165], [7.028, 4.199, 5.813], [9.523, 4.85, 9.044], [9.71, 9.829, 11.984], [3.38, 8.829, 8.53], [7.637, 2.713, 6.022], [5.661, 8.442, 9.674], [3.728, 3.824, 12.709], [1.472, 2.885, 6.082], [3.562, 7.403, 10.682], [7.073, 9.906, 11.475], [5.126, 7.051, 10.369], [0.607, 7.782, 6.215], [2.602, 8.588, 16.404], [0.201, 0.11, 6.336], [8.576, 10.201, 10.901], [6.168, 1.397, 13.048], [1.164, 3.357, 12.584], [0.686, 3.354, 16.132], [2.958, 9.134, 14.874], [1.792, 2.91, 7.674], [9.182, 0.542, 6.025], [6.776, 5.943, 12.93], [7.751, 2.212, 9.489], [9.522, 5.233, 7.435], [6.279, 2.372, 10.078], [1.182, 1.594, 10.095], [10.381, 8.952, 8.771], [7.81, 1.194, 6.521], [5.103, 0.162, 6.558], [3.623, 8.076, 7.104], [0.392, 4.088, 9.449], [8.384, 3.69, 9.294], [5.194, 0.178, 8.166], [0.514, 9.245, 5.501], [6.644, 5.122, 7.108], [0.252, 3.848, 5.609], [9.777, 5.136, 5.848], [3.902, 10.364, 14.292], [5.955, 6.064, 14.326], [8.309, 4.967, 5.126], [9.496, 2.265, 13.872], [5.506, 8.496, 22.064], [5.507, 5.777, 21.879], [2.009, 7.032, 23.461], [2.008, 5.778, 21.879], [2.096, 4.846, 18.111], [3.867, 3.65, 18.184], [5.504, 1.776, 23.453], [7.146, 9.781, 20.267], [3.754, 0.483, 23.817], [3.934, 10.201, 20.072], [7.255, 9.614, 22.35], [0.256, 4.369, 22.367], [2.003, 3.252, 22.071], [9.012, 0.084, 19.707], [7.252, 2.924, 23.887], [9.003, 1.776, 23.455], [9.006, 3.255, 22.074], [9.034, 4.557, 15.099], [5.835, 1.659, 16.619], [4.134, 2.899, 16.253], [7.255, 8.178, 23.883], [1.999, 0.528, 21.866], [9.01, 5.783, 21.885], [9.002, 0.53, 21.866], [2.008, 8.498, 22.063], [0.167, 5.952, 13.723], [0.253, 2.923, 23.888], [5.504, 0.526, 21.865], [8.986, 9.328, 18.229], [3.756, 4.366, 22.36], [2.143, 6.139, 19.744], [2.375, 2.183, 18.58], [5.498, 5.883, 19.735], [3.757, 8.18, 23.882], [10.385, 8.237, 17.406], [5.826, 8.576, 17.597], [0.734, 3.278, 18.266], [1.785, 9.551, 17.441], [4.847, 0.357, 15.498], [5.506, 7.03, 23.462], [7.117, 8.527, 16.148], [7.892, 0.754, 16.097], [3.847, 4.476, 20.149], [7.252, 0.482, 23.822], [3.759, 5.735, 23.834], [7.635, 1.736, 19.748], [5.347, 4.987, 17.913], [5.975, 10.484, 17.932], [3.757, 9.615, 22.346], [0.262, 9.783, 20.288], [0.869, 7.336, 18.973], [7.257, 5.735, 23.84], [1.506, 7.412, 16.082], [9.007, 8.501, 22.072], [0.152, 4.208, 20.056], [8.985, 2.608, 15.745], [5.506, 3.251, 22.068], [0.264, 5.736, 23.843], [2.002, 1.776, 23.454], [9.613, 6.486, 16.79], [5.719, 0.69, 19.834], [0.515, 5.553, 15.585], [6.622, 7.143, 18.637], [0.258, 9.617, 22.348], [0.251, 0.482, 23.823], [9.009, 7.033, 23.468], [8.696, 3.396, 19.719], [7.255, 4.369, 22.365], [3.859, 7.066, 19.671], [3.754, 2.924, 23.883], [0.261, 8.179, 23.881], [10.228, 7.383, 11.888], [4.047, 8.074, 16.913], [9.364, 4.282, 13.037], [5.257, 2.237, 18.552], [1.969, 0.223, 19.452], [9.106, 3.612, 17.782], [9.658, 9.227, 15.628], [5.709, 6.654, 11.834], [7.553, 9.774, 13.981], [0.865, 0.957, 12.244], [4.942, 9.628, 13.214], [7.285, 5.595, 16.402], [3.385, 6.755, 13.528], [7.188, 4.565, 20.207], [2.482, 5.187, 14.938], [7.037, 3.172, 16.04], [7.078, 4.357, 12.536], [10.26, 1.649, 19.1], [2.714, 3.119, 14.685], [5.612, 2.985, 11.915]]}, "structure_after_r2SCAN": {"cell_angstrom": [10.5, 10.5, 29.0], "elements": "Si O O Si O O O O O O O O O O Si O O O O Si O Si O Si O O O Si O O Si O Si Si O O O O O Si O O Si Si Si Si Si O O O O O O Si Si O O O Si Si Si Si O O O O O O Si Si O O O O O Hf O O Hf Hf O O O Hf Hf O Hf O Hf O O Hf O O O O O O O O O O Hf Hf O Hf O Hf Hf Hf O O Hf O O O O O O O O Hf O O O O O O Hf O O Hf O Hf Hf O Hf O Hf Hf Hf O O O La O Lu O Lu O O O O La O La La O O O O O Lu Lu", "tags": "01100000110010110111111101010010011001101110101111100110110000110000011012222112121222122211122222122121112111112111221112112121122211112221212211111111111111111111", "positions_angstrom": [[5.218, 5.362, 7.877], [1.927, 8.823, 12.137], [9.434, 6.001, 10.145], [4.324, 3.213, 5.988], [1.137, 1.319, 5.803], [6.629, 0.207, 6.006], [0.399, 10.289, 7.958], [4.559, 6.758, 7.318], [2.723, 3.661, 10.186], [2.881, 1.104, 13.583], [2.836, 3.386, 5.346], [2.194, 7.564, 6.534], [1.11, 8.544, 9.794], [7.838, 1.337, 8.123], [1.519, 2.931, 9.289], [2.036, 5.826, 11.752], [4.456, 1.588, 6.116], [9.001, 9.236, 9.583], [8.249, 6.596, 12.8], [8.117, 9.726, 15.274], [5.32, 5.684, 9.47], [4.611, 9.641, 9.254], [3.62, 10.068, 10.486], [6.378, 10.385, 12.772], [0.028, 6.51, 5.385], [8.673, 1.354, 10.495], [10.154, 7.907, 7.539], [2.554, 8.764, 10.661], [5.563, 3.87, 5.112], [4.366, 4.037, 7.41], [2.349, 4.268, 11.668], [4.326, 9.26, 6.165], [7.028, 4.199, 5.813], [9.503, 4.836, 9.038], [9.631, 9.881, 11.93], [3.38, 8.829, 8.53], [7.637, 2.713, 6.022], [5.672, 8.426, 9.602], [3.71, 3.974, 12.594], [1.472, 2.885, 6.082], [3.571, 7.451, 10.671], [7.0, 9.993, 11.292], [5.116, 7.07, 10.324], [0.607, 7.782, 6.215], [2.588, 8.643, 16.174], [0.201, 0.11, 6.336], [8.536, 10.255, 10.816], [6.1, 1.457, 12.917], [1.169, 3.435, 12.473], [0.714, 3.336, 15.867], [2.915, 9.194, 14.653], [1.792, 2.91, 7.674], [9.182, 0.542, 6.025], [6.78, 5.984, 12.839], [7.721, 2.245, 9.453], [9.522, 5.233, 7.435], [6.232, 2.382, 9.994], [1.217, 1.561, 10.063], [10.381, 8.952, 8.771], [7.81, 1.194, 6.521], [5.103, 0.162, 6.558], [3.623, 8.076, 7.104], [0.323, 3.999, 9.446], [8.309, 3.735, 9.256], [5.194, 0.178, 8.166], [0.514, 9.245, 5.501], [6.644, 5.122, 7.108], [0.252, 3.848, 5.609], [9.777, 5.136, 5.848], [3.867, 10.412, 14.086], [5.955, 6.067, 14.228], [8.309, 4.967, 5.126], [9.475, 2.326, 13.614], [5.522, 8.565, 21.753], [5.524, 5.846, 21.568], [2.026, 7.101, 23.15], [2.025, 5.847, 21.568], [2.09, 4.897, 17.794], [3.883, 3.717, 17.879], [5.52, 1.845, 23.142], [7.156, 9.853, 19.96], [3.771, 0.552, 23.506], [3.964, 10.255, 19.767], [7.272, 9.683, 22.039], [0.273, 4.438, 22.056], [2.02, 3.32, 21.76], [9.023, 0.155, 19.407], [7.269, 2.993, 23.576], [9.019, 1.846, 23.144], [9.022, 3.324, 21.763], [9.075, 4.6, 14.878], [5.837, 1.712, 16.342], [4.162, 2.946, 15.979], [7.271, 8.247, 23.572], [2.016, 0.597, 21.555], [9.026, 5.852, 21.574], [9.019, 0.598, 21.555], [2.024, 8.568, 21.752], [0.198, 6.028, 13.57], [0.27, 2.992, 23.577], [5.521, 0.595, 21.554], [8.971, 9.406, 17.927], [3.772, 4.435, 22.048], [2.145, 6.175, 19.444], [2.401, 2.232, 18.294], [5.501, 5.944, 19.439], [3.774, 8.249, 23.571], [10.382, 8.305, 17.161], [5.804, 8.656, 17.374], [0.755, 3.311, 17.989], [1.766, 9.628, 17.181], [4.816, 0.371, 15.3], [5.523, 7.099, 23.151], [7.096, 8.575, 15.934], [7.914, 0.791, 15.853], [3.853, 4.528, 19.846], [7.269, 0.551, 23.511], [3.776, 5.804, 23.523], [7.65, 1.821, 19.464], [5.355, 5.05, 17.623], [6.018, 10.563, 17.663], [3.773, 9.684, 22.035], [0.266, 9.842, 19.977], [0.882, 7.389, 18.706], [7.273, 5.804, 23.529], [1.502, 7.465, 15.854], [9.023, 8.57, 21.761], [0.194, 4.274, 19.77], [8.975, 2.653, 15.497], [5.523, 3.32, 21.757], [0.28, 5.805, 23.532], [2.019, 1.845, 23.143], [9.62, 6.548, 16.588], [5.744, 0.783, 19.539], [0.519, 5.587, 15.41], [6.631, 7.202, 18.369], [0.274, 9.686, 22.037], [0.268, 0.551, 23.512], [9.025, 7.102, 23.157], [8.717, 3.474, 19.436], [7.272, 4.438, 22.054], [3.856, 7.114, 19.371], [3.77, 2.993, 23.572], [0.277, 8.248, 23.57], [10.226, 7.489, 11.843], [4.032, 8.136, 16.678], [9.383, 4.367, 12.795], [5.267, 2.318, 18.268], [1.995, 0.284, 19.17], [9.128, 3.693, 17.5], [9.642, 9.243, 15.347], [5.71, 6.708, 11.782], [7.49, 9.813, 13.774], [0.775, 1.021, 12.205], [4.89, 9.672, 13.009], [7.325, 5.658, 16.213], [3.388, 6.788, 13.409], [7.205, 4.638, 19.894], [2.484, 5.236, 14.805], [7.048, 3.213, 15.769], [7.084, 4.418, 12.386], [10.264, 1.714, 18.808], [2.67, 3.172, 14.497], [5.561, 3.075, 11.801]]}, "run_times": ["melt and quench of 2 cells with the learned potential PET-MAD, 64 runs (164 atoms): 2,017 to 5,329 s each on 4 vCPUs (AMD EPYC, Intel Xeon).", "r²SCAN relaxation, 128 runs (164 atoms): 129 to 757 s each on 16 vCPUs (AMD EPYC, Intel Xeon).", "HSE06 single point, 4 runs (164 atoms): 446 to 732 s each on 16 vCPUs (AMD EPYC, Intel Xeon)."]}